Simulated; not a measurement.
{"formula": "AgAu7Al2", "space_group": "I4/mmm", "property": "plasma frequency and Fermi velocity", "method": {"name": "r²SCAN", "program": "The DFT code and BoltzTraP2 26.3.1", "known_error": "In our tests on 28 metals, its plasma frequencies missed the measured ones by 13% in the median and were mostly too high, most of all in the magnets Fe and FeSn, at 1.7 and 2.6 times the measured."}, "notes": ["BoltzTraP2 interpolated the bands from 741 irreducible k-points. The sums over the Fermi surface are at 300 K, without spin–orbit coupling. The plasma frequency is Drude's, unscreened. All electrons are taken to have one mean free path λ, which isn't calculated. Correlations that make electrons heavier are left out."], "structure": {"cell": {"a": 4.254, "c": 19.924}, "sites": [["Ag", "2a", 0, 0, 0], ["Au", "2b", 0, 0, 0.5], ["Au", "4d", 0, 0.5, 0.25], ["Au", "8g", 0, 0.5, 0.1004], ["Al", "4e", 0, 0, 0.3262]], "relaxed_in": "r²SCAN", "starting_structure": "a calculated one from the Alexandria database"}, "values": {"plasma_frequency_eV": 7.07, "rms_fermi_velocity_1e5_m_per_s": 11.2, "resistivity_times_mean_free_path_1e-16_ohm_m2": 11.5, "lowest_plasma_frequency_eV": 7.03, "highest_plasma_frequency_eV": 7.14, "resistivity_times_mean_free_path_along_best_axis_1e-16_ohm_m2": 11.3, "resistivity_times_mean_free_path_along_worst_axis_1e-16_ohm_m2": 11.9}, "ground_state": {"method": "r²SCAN", "program": "dft", "energy_above_hull_meV_per_atom": 8, "magnetic_order": "none"}, "notes_on_the_results": {"notes": ["The plasma frequency is 7.03 eV in the ab plane and 7.14 along c, with a root mean square of 7.07.", "The resistivity times λ is 11.3 × 10⁻¹⁶ Ω m² in the ab plane and 11.9 along c, with a harmonic mean of 11.5."]}, "run_times": {"this_property": ["r²SCAN single point with band energies (10 atoms, 243 k-points, bands at 60 k-points): 11 s on 4 vCPUs (AMD EPYC).", "r²SCAN single point with band energies, 6 runs (10 atoms, 243 k-points): from 8 s (bands at 119 k-points) to 44 s (bands at 741 k-points) on 16 vCPUs, summing to 2.4 min.", "BoltzTraP2, band interpolation and Boltzmann transport, 4 runs (10 atoms, 8 bands): from 18 s (60 irreducible k-points) to 22 s (741 irreducible k-points) on 4 vCPUs (AMD EPYC), summing to 78 s.", "Together these used 44 vCPU-minutes."]}}